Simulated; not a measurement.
{"formula": "K2(OH)Br", "space_group": "P2_1/m", "property": "Seebeck coefficient against doping and temperature", "of": {"carriers": "holes"}, "method": {"name": "Boltzmann equation at a constant relaxation time, on r²SCAN's bands with spin–orbit coupling", "program": "The DFT code and BoltzTraP2 26.3.1", "known_error": "In our only tests with gaps over 1 eV in r²SCAN, on three oxides and TiCoSb, whose gaps reach 2.2 eV, it fell short of all 14 measured coefficients, typically by a third."}, "notes": ["BoltzTraP2 interpolated the bands from 137 k-points that symmetry leaves distinct, and misses further points near the edges by about 1 meV.", "Each mass is that of one parabolic band with as many holes and the same conductivity or Seebeck coefficient.", "The values without an axis are for grains of all orientations side by side. In so low a symmetry the axes are the conductivity's principal ones, which are found anew at each doping and temperature.", "While one sign of carrier conducts, the coefficient depends on how the relaxation time changes with energy, and not on its length. The second set of values has scattering in proportion to the density of states, which in doped crystals missed measurements by more, nearly always falling short, and sometimes had the wrong sign.", "Doping only moves the Fermi level in the static crystal's bands, which is crude at 10²¹ per cm³. Phonon drag and polarons are left out, and whether the crystal can be so doped or so heated isn't calculated.", "The remaining notes are on the crystal's structure and ground state.", "The gap in r²SCAN is typically 20 to 30% too narrow, by our tests."], "caution": "Some of these results are doubtful; see the notes after them.", "structure": {"cell": {"a": 6.71, "b": 4.248, "c": 8.47, "beta": 108.15}, "sites": [["K", "2e", 0.205, 0.25, 0.3818], ["K", "2e", 0.2098, 0.25, 0.966], ["O", "2e", 0.8135, 0.25, 0.8281], ["H", "2e", 0.6622, 0.25, 0.7887], ["Br", "2e", 0.6784, 0.25, 0.3]], "relaxed_in": "r²SCAN", "starting_structure": "a calculated one from the Materials Project"}, "values": {"net_doping_per_cm3": [1e+18, 1e+19, 1e+20, 1e+21], "seebeck_coefficient_microvolt_per_K": {"300 K": [778, 579, 383, 198], "600 K": [863, 664, 466, 269], "900 K": [889, 691, 493, 294]}, "seebeck_coefficient_with_scattering_by_density_of_states_microvolt_per_K": {"300 K": [671, 472, 276, 87], "600 K": [785, 586, 388, 193], "900 K": [838, 641, 442, 246]}, "seebeck_coefficient_by_axis_microvolt_per_K": {"best conducting": {"300 K": [768, 570, 374, 187], "600 K": [841, 643, 444, 246], "900 K": [868, 670, 472, 272]}, "second": {"300 K": [795, 597, 400, 218], "600 K": [896, 697, 499, 303], "900 K": [916, 718, 519, 320]}, "third": {"300 K": [804, 606, 410, 228], "600 K": [895, 696, 498, 301], "900 K": [911, 713, 514, 315]}}, "conductivity_over_relaxation_time_1e18_per_ohm_m_s": {"300 K": [0.002, 0.02, 0.19, 1.6], "600 K": [0.00086, 0.0086, 0.086, 0.81], "900 K": [0.00059, 0.0059, 0.058, 0.56]}, "conductivity_over_relaxation_time_by_axis_1e18_per_ohm_m_s": {"best conducting": {"300 K": [0.004, 0.04, 0.39, 3.2], "600 K": [0.0016, 0.016, 0.15, 1.4], "900 K": [0.00096, 0.0096, 0.095, 0.9]}, "second": {"300 K": [0.0013, 0.013, 0.13, 1.1], "600 K": [0.00072, 0.0072, 0.072, 0.69], "900 K": [0.00057, 0.0057, 0.057, 0.55]}, "third": {"300 K": [0.00054, 0.0053, 0.052, 0.45], "600 K": [0.00031, 0.0031, 0.03, 0.29], "900 K": [0.00024, 0.0024, 0.024, 0.23]}}, "fermi_level_below_the_valence_band_top_eV": {"300 K": [-0.18, -0.12, -0.06, 0.01], "600 K": [-0.43, -0.31, -0.19, -0.07], "900 K": [-0.69, -0.51, -0.33, -0.15]}, "conductivity_mass_in_electron_masses": {"300 K": [14, 14, 15, 18], "600 K": [33, 33, 33, 35], "900 K": [48, 48, 48, 50]}, "seebeck_mass_in_electron_masses": {"300 K": [9.0, 9.0, 9.1, 9.5], "600 K": [8.7, 8.7, 8.7, 8.6], "900 K": [7.1, 7.2, 7.1, 7.0]}, "highest_power_factor_over_relaxation_time_1e10_W_per_m_K2_s": {"300 K": 6.2, "600 K": 5.8, "900 K": 4.9}, "doping_at_that_power_factor_per_cm3": {"300 K": 1e+21, "600 K": 1e+21, "900 K": 1e+21}, "seebeck_coefficient_at_that_power_factor_microvolt_per_K": {"300 K": 198, "600 K": 269, "900 K": 294}, "gap_of_these_bands_eV": 4.28}, "ground_state": {"method": "r²SCAN", "program": "dft", "energy_above_hull_meV_per_atom": 3, "magnetic_order": "none"}, "notes_on_the_results": {"notes": ["The holes are so heavy that they may hop rather than move in bands, which the calculation assumes.", "The bands have a gap of 4.28 eV, against a gap of 4.29 eV without spin–orbit coupling.", "Within 0.3 eV of their top, the valence bands have maxima at Γ (one valley), at the zone-boundary point k = (0.5, 0.5, 0) (one valley, shared by 2 bands, 0.05 eV lower), at the zone-boundary point k = (0.5, 0, 0) (one valley, 0.12 eV lower) and at the zone-boundary point k = (0.5, 0.5, 0) (one valley, 0.16 eV lower). Here k is in the reciprocal axes of the conventional cell. Valleys with a barrier of under 15 meV between them count as one.", "The highest power factor is sought among the dopings of 10¹⁷ to 10²¹ per cm³ that give the coefficient the carriers' own sign, and leave the Fermi level within 0.5 eV of the gap. At 300, 600 and 900 K it is still rising at one of those limits."]}, "run_times": {"this_property": ["r²SCAN+SOC single point with band energies, 3 runs (10 atoms, 36 k-points): from 7 s (bands at 56 k-points) to 15 s (bands at 46 k-points) on 16 vCPUs, summing to 31 s.", "BoltzTraP2, band interpolation and Boltzmann transport (10 atoms, 8 bands, 137 irreducible k-points): 6 s on 4 vCPUs (Intel Xeon).", "BoltzTraP2, band interpolation and search for valleys (10 atoms, 8 bands, 137 irreducible k-points): 2 s on 4 vCPUs (Intel Xeon).", "Together these used 8.8 vCPU-minutes."]}}